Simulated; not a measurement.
{"formula": "MoMnRhSi", "space_group": "F-43m", "property": "plasma frequency and Fermi velocity", "method": {"name": "r²SCAN", "program": "The DFT code and BoltzTraP2 26.3.1", "known_error": "In our tests on 28 metals, its plasma frequencies missed the measured ones by 13% in the median and were mostly too high, most of all in the magnets Fe and FeSn, at 1.7 and 2.6 times the measured."}, "notes": ["BoltzTraP2 interpolated the bands from 145 irreducible k-points. The sums over the Fermi surface are at 300 K, without spin–orbit coupling. The plasma frequency is Drude's, unscreened. All electrons are taken to have one mean free path λ, which isn't calculated. Correlations that make electrons heavier are left out.", "These are the figures of the magnetic order that is given, and can change much with that order.", "The remaining notes are on the crystal's structure and ground state.", "r²SCAN can give a metal moments that are too large, or that the real one lacks, and can choose the wrong order."], "structure": {"cell": {"a": 5.982}, "sites": [["Mo", "4a", 0, 0, 0], ["Mn", "4c", 0.25, 0.25, 0.25], ["Rh", "4b", 0.5, 0.5, 0.5], ["Si", "4d", 0.75, 0.75, 0.75]], "relaxed_in": "r²SCAN", "starting_structure": "a calculated one from the Alexandria database"}, "values": {"plasma_frequency_eV": 2.61, "rms_fermi_velocity_1e5_m_per_s": 3.36, "resistivity_times_mean_free_path_1e-16_ohm_m2": 25.8, "spin_polarisation_of_current_percent": 40}, "ground_state": {"method": "r²SCAN", "program": "dft", "energy_above_hull_meV_per_atom": 102, "magnetic_order": "ferrimagnetic"}, "notes_on_the_results": {"notes": ["The mean plasma frequency is 2.19 eV for the majority spin and 1.42 eV for the minority spin, which add in squares. In these sums the two spins have 0.27 and 0.04 states per eV and atom, with root-mean-square velocities of 3.00 and 5.28 × 10⁵ m/s. With one relaxation time, the current's spin polarisation is 40%, in favour of the majority spin."]}, "run_times": {"this_property": ["r²SCAN single point with band energies, 3 runs (4 atoms, 16×16×16 k-mesh, spin-polarised): from 31 s (bands at 145 k-points) to 60 s (bands at 320 k-points) on 4 vCPUs (Intel Xeon), summing to 2.1 min.", "BoltzTraP2, band interpolation and Boltzmann transport, 2 runs (4 atoms, 8 bands): 5 s (145 irreducible k-points) and 6 s (56 irreducible k-points) on 4 vCPUs (AMD EPYC).", "Together these used 9.2 vCPU-minutes."]}}